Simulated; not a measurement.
{"formula": "MnRhSnO6", "space_group": "P4_2nm", "property": "Bader charges", "method": {"name": "r²SCAN+U (U = 1.7 eV on Mn), with Bader's analysis of the density", "program": "our DFT code", "known_error": "In our tests on over 100 crystals, our DFT code's and VASP's mean charges of an element differed by 0.01 e in the median, and by about 0.3 e at most, in perchlorates, where our DFT code's match a calculation with all the electrons."}, "notes": ["A Bader charge is not an oxidation state: in a salt it's usually smaller, and in an alloy it also counts how the atoms share the space.", "Our own script averages the atoms' charges, and gives any maximum of the density on a bond between two like atoms of a non-metal or metalloid to those atoms.", "The values leave out spin–orbit coupling.", "The remaining notes are on the crystal's structure and ground state.", "The magnetic orders were compared without spin–orbit coupling, which is strong on Rh, and can change which is lowest.", "r²SCAN+U can choose the wrong magnetic order, or give one to a crystal that really has none."], "caution": "The crystal's structure or ground state is in some doubt; see the notes after the results.", "values": {"mean_charges_e": {"Mn": 2.05, "Rh": 1.72, "Sn": 2.62, "O": -1.07}, "mean_basin_volumes_Å3": {"Mn": 6.9, "Rh": 10.8, "Sn": 9.6, "O": 11.4}}, "structure": {"cell": {"a": 4.55, "c": 9.236}, "sites": [["Mn", "2a", 0, 0, 0], ["Rh", "2a", 0, 0, 0.3339], ["Sn", "2a", 0, 0, 0.6655], ["O", "4c", 0.1846, 0.1846, 0.1598], ["O", "4c", 0.1963, 0.1963, 0.8403], ["O", "4c", 0.2034, 0.2034, 0.4967]], "relaxed_in": "r²SCAN+U (U = 1.7 eV on Mn)", "starting_structure": "a calculated one from the Alexandria database"}, "ground_state": {"method": "r²SCAN+U", "program": "our DFT code", "energy_above_hull_meV_per_atom": 80, "magnetic_order": "ferrimagnetic"}, "notes_on_the_results": {"notes": ["The remaining notes are on the crystal's structure and ground state.", "The crystal has moments on Rh, which has no U, and in our tests on such compounds so narrow a gap in r²SCAN+U was typically a seventh of HSE06's."]}, "run_times": {"this_property": ["Our DFT code, r²SCAN+U single point with Bader charges (18 atoms, 200 k-points, spin-polarised): 2.2 min on 4 vCPUs (AMD EPYC)."]}}